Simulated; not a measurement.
{"formula": "Cs2RbCrH6", "space_group": "Fm-3m", "property": "band gap", "method": {"name": "HSE06, without phonons or spin–orbit coupling", "program": "dft", "known_error": "In our tests on 44 magnetic insulators of 3d metals, HSE06 missed the measured gap, mostly an edge of absorption, by 0.7 eV on average, and was usually too wide."}, "notes": ["Whether the gap is direct is judged in the zone of the magnetic cell, which is twice as large as the crystal's primitive cell and folds its bands.", "HSE06 can open a false gap in a magnetic chalcogenide, pnictide or intermetallic compound of V, Cr, Fe, Co or Ni that is really a metal, or make a real gap far too wide: in one of our tests three times the measured one.", "Excitations within a partly filled d shell can absorb light far below this gap.", "The remaining notes are on the crystal's structure and ground state.", "r²SCAN can choose the wrong magnetic order, or give one to a crystal that really has none."], "values": {"band_gap_eV": 4.77, "gap_type": "direct", "least_direct_gap_eV": 4.77}, "structure": {"cell": {"a": 9.056}, "sites": [["Cs", "8c", 0.25, 0.25, 0.25], ["Rb", "4a", 0, 0, 0], ["Cr", "4b", 0.5, 0.5, 0.5], ["H", "24e", 0.3059, 0, 0]], "relaxed_in": "r²SCAN", "starting_structure": "a calculated one from the Alexandria database"}, "ground_state": {"method": "r²SCAN", "program": "dft", "energy_above_hull_meV_per_atom": 0, "band_gap_eV": 3.27, "magnetic_order": "antiferromagnetic"}, "run_times": {"this_property": ["HSE06 single point with band energies (20 atoms, 16 k-points, bands at 2 k-points, spin-polarised): 26 s on 16 vCPUs (Intel Xeon)."]}}